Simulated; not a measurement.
{"material": "amorphous Hf₀.₆Sn₀.₄O₂ on GaN", "family": "amorphous insulators on GaN and silicon carbide", "design": {"channel": "GaN", "host": "Hf", "guest": "Sn", "share": 0.4, "nitrogen": 0}, "what": "one cell of amorphous Hf₀.₆Sn₀.₄O₂", "formula": "Hf21Sn14O70", "method": "Quenched from the melt with the learned potential PET-MAD, which also gave the vibrations, and relaxed with its cell in r²SCAN (our DFT code). The gap with vibrations is from one snapshot, so its difference from the gap at rest is noisy. A gap is at Γ. It passes over one filled level for every 20 anions, and up to as many empty ones that are spread over fewer than ten atoms. The optical permittivity is from r²SCAN in VASP.", "check_against_measurements": {"summary": "Barriers for holes were compared with 18 photoemission values from three groups, mostly of simple oxides on GaN. A change of insulator within one group's values was 0.63 eV off, against 1.03 eV for predicting no change, but among the metal oxides alone it was hardly better than predicting no change. Barriers for electrons failed the same check (1.6 eV off, no better than no change), and oxynitrides, the interface's own dipole and the other properties are unchecked.", "properties": {"barrier for holes": {"bar": "missed, with an error in a change of 0.63 eV, where 0.5 was allowed and predicting no change gives 1.03", "least_change_taken_as_resolved": "0.65 eV"}}, "failed": {"barrier for electrons": "an error in a change of 1.63 eV, against a bar of 0.50 and 1.60 for predicting no change"}}, "known_limit": "Against 12 measured cases on GaN and SiC, ten of this method's conduction edges were within about 0.8 eV, as often high as low. MgO's was about 3 eV too low, and that of an oxide of Al and Ti 1.5 eV too high. So a change in the barrier for electrons between insulators was no better than predicting none.", "caveats": ["By our own rule, a cell is partly crystallised if its cations' strongest Bragg peak is over half a perfect crystal's. Glassy ones have 0.15 to 0.4 of it, and some lie between.", "The hybrid's gaps of these glasses can miss those of real films by about 2 eV either way. Silica's is 9.9 eV against a measured 8.9 (Afanas'ev and Stesmans, 2000), and MgO's barriers on GaN are 2.3 eV for holes and 0.1 for electrons, against a measured 1.2 and 2.8 (Supardan and colleagues, 2019)."], "quench_ps": 13.8, "partly_crystallised": false, "density_g_cm3": 7.138, "optical_permittivity_zz": 3.703, "gap_ev": {"r2scan": 2.8, "hse06": 3.84, "dielectric_dependent_pbe0": 4.775, "dielectric_dependent_pbe0_with_vibrations": 4.665}, "cations": {"Hf": {"anions_around": 6.19, "median_bond_angstrom": 2.087}, "Sn": {"anions_around": 5.214, "median_bond_angstrom": 2.045}}, "largest_force_left_ev_angstrom": 0.044, "structure_from_learned_potential": {"lattice_angstrom": [[11.55, 0.0, 0.0], [0.0, 11.55, 0.0], [0.0, 0.0, 11.55]], "sites_fractional": [["O", 0.6155, 0.9434, 0.6501], ["O", 0.1863, 0.1276, 0.1765], ["O", 0.7798, 0.3898, 0.9245], ["O", 0.7047, 0.1199, 0.7518], ["O", 0.3995, 0.9608, 0.7453], ["O", 0.0611, 0.2859, 0.0945], ["O", 0.8741, 0.9767, 0.5169], ["Sn", 0.89, 0.4638, 0.3136], ["Sn", 0.6482, 0.0173, 0.0391], ["O", 0.008, 0.6669, 0.8473], ["Hf", 0.9711, 0.7168, 0.6806], ["O", 0.7538, 0.9535, 0.1562], ["O", 0.1164, 0.6058, 0.6592], ["Sn", 0.2268, 0.6172, 0.5276], ["Sn", 0.9814, 0.1313, 0.4912], ["O", 0.5935, 0.7239, 0.5797], ["Hf", 0.7935, 0.9899, 0.676], ["O", 0.0586, 0.2304, 0.3555], ["O", 0.116, 0.0865, 0.7806], ["O", 0.1816, 0.359, 0.7829], ["Hf", 0.2081, 0.7884, 0.9759], ["Hf", 0.672, 0.356, 0.5405], ["Hf", 0.7857, 0.5066, 0.781], ["O", 0.7225, 0.1681, 0.0075], ["O", 0.8485, 0.9806, 0.8598], ["O", 0.2322, 0.6049, 0.9167], ["Hf", 0.0015, 0.1632, 0.2091], ["O", 0.9236, 0.7393, 0.5095], ["O", 0.081, 0.2637, 0.5663], ["O", 0.9135, 0.143, 0.6554], ["Hf", 0.0191, 0.8712, 0.1312], ["O", 0.8389, 0.6043, 0.6495], ["O", 0.2699, 0.455, 0.5031], ["O", 0.0653, 0.8636, 0.6394], ["Sn", 0.1653, 0.3503, 0.4153], ["O", 0.5586, 0.3063, 0.3953], ["Hf", 0.7524, 0.6821, 0.4917], ["O", 0.3509, 0.9788, 0.3003], ["O", 0.0841, 0.7068, 0.0867], ["Hf", 0.4533, 0.9013, 0.9095], ["O", 0.2991, 0.8984, 0.5659], ["O", 0.5275, 0.3058, 0.8827], ["O", 0.9757, 0.0411, 0.0855], ["Sn", 0.4874, 0.3464, 0.0522], ["Hf", 0.529, 0.0877, 0.7048], ["Hf", 0.4397, 0.2547, 0.5141], ["Hf", 0.0368, 0.8533, 0.4529], ["O", 0.4382, 0.0751, 0.5325], ["O", 0.6625, 0.093, 0.3221], ["O", 0.4713, 0.7476, 0.7901], ["Sn", 0.0297, 0.2629, 0.7326], ["O", 0.2308, 0.8046, 0.8027], ["Hf", 0.2084, 0.9391, 0.7148], ["Sn", 0.1104, 0.5188, 0.8194], ["O", 0.8593, 0.2784, 0.1898], ["O", 0.8256, 0.8181, 0.7275], ["O", 0.7984, 0.6303, 0.9158], ["O", 0.3802, 0.6718, 0.5809], ["O", 0.1584, 0.7365, 0.4298], ["O", 0.318, 0.3551, 0.976], ["O", 0.2423, 0.3792, 0.2584], ["O", 0.8797, 0.7863, 0.0513], ["Sn", 0.4111, 0.6103, 0.908], ["Hf", 0.6919, 0.2517, 0.8589], ["O", 0.6595, 0.5263, 0.5294], ["O", 0.1924, 0.8884, 0.1401], ["O", 0.4888, 0.9692, 0.0844], ["O", 0.897, 0.0993, 0.3376], ["O", 0.1152, 0.0172, 0.4655], ["O", 0.7171, 0.8261, 0.404], ["Hf", 0.7775, 0.9626, 0.3249], ["Sn", 0.3575, 0.3405, 0.805], ["O", 0.4893, 0.5166, 0.0261], ["O", 0.8916, 0.4996, 0.1402], ["O", 0.9664, 0.4267, 0.7522], ["O", 0.9532, 0.2206, 0.8926], ["O", 0.3853, 0.2144, 0.6966], ["O", 0.6406, 0.8669, 0.9417], ["Sn", 0.9985, 0.0497, 0.9092], ["O", 0.2866, 0.2132, 0.4375], ["O", 0.4974, 0.4007, 0.5943], ["Hf", 0.5235, 0.5671, 0.6401], ["O", 0.3846, 0.7557, 0.9997], ["Sn", 0.7943, 0.8082, 0.9012], ["O", 0.9611, 0.8794, 0.2953], ["O", 0.538, 0.0616, 0.884], ["O", 0.0389, 0.4712, 0.3915], ["O", 0.396, 0.2037, 0.1203], ["O", 0.0641, 0.8941, 0.9439], ["Hf", 0.3233, 0.0164, 0.1362], ["Hf", 0.9098, 0.3511, 0.0324], ["Sn", 0.9466, 0.6242, 0.0204], ["Hf", 0.2357, 0.2877, 0.1237], ["O", 0.2983, 0.9604, 0.9632], ["Hf", 0.2956, 0.0329, 0.4451], ["O", 0.6225, 0.5546, 0.7761], ["O", 0.3914, 0.5059, 0.7678], ["O", 0.7973, 0.5962, 0.3527], ["O", 0.0224, 0.4742, 0.9693], ["O", 0.7372, 0.3524, 0.7051], ["Hf", 0.4642, 0.8269, 0.6335], ["O", 0.6246, 0.3448, 0.151], ["Sn", 0.6848, 0.253, 0.2794], ["O", 0.7877, 0.3416, 0.399], ["O", 0.5971, 0.2049, 0.5899]]}, "structure_after_r2scan": {"lattice_angstrom": [[11.259, 0.142, 0.13], [0.142, 11.771, 0.28], [0.13, 0.28, 11.474]], "sites_fractional": [["O", 0.6155, 0.9449, 0.6527], ["O", 0.2069, 0.1198, 0.1817], ["O", 0.7817, 0.3902, 0.9271], ["O", 0.6997, 0.1159, 0.7578], ["O", 0.3938, 0.9607, 0.7449], ["O", 0.0757, 0.2671, 0.0744], ["O", 0.8743, 0.9844, 0.5225], ["Sn", 0.8961, 0.479, 0.3219], ["Sn", 0.6309, 0.015, 0.0385], ["O", 0.0136, 0.6664, 0.8539], ["Hf", 0.9734, 0.7209, 0.6863], ["O", 0.7476, 0.9551, 0.155], ["O", 0.1194, 0.6064, 0.6593], ["Sn", 0.2278, 0.6154, 0.5198], ["Sn", 0.9797, 0.1415, 0.4877], ["O", 0.5953, 0.7245, 0.5817], ["Hf", 0.7901, 0.9887, 0.6793], ["O", 0.0495, 0.2466, 0.3491], ["O", 0.1084, 0.0869, 0.7858], ["O", 0.1855, 0.3543, 0.7808], ["Hf", 0.1947, 0.7707, 0.9742], ["Hf", 0.6783, 0.358, 0.5373], ["Hf", 0.7797, 0.5071, 0.7823], ["O", 0.6918, 0.1699, 0.0141], ["O", 0.8372, 0.9768, 0.8714], ["O", 0.2326, 0.598, 0.9148], ["Hf", 0.0154, 0.1571, 0.2066], ["O", 0.9244, 0.7522, 0.5155], ["O", 0.0898, 0.2633, 0.5629], ["O", 0.9092, 0.1543, 0.6506], ["Hf", 0.9983, 0.8561, 0.1351], ["O", 0.8405, 0.613, 0.6555], ["O", 0.2761, 0.4579, 0.4905], ["O", 0.0615, 0.8701, 0.6422], ["Sn", 0.1677, 0.3547, 0.4085], ["O", 0.5673, 0.3166, 0.3913], ["Hf", 0.7567, 0.6905, 0.4918], ["O", 0.3515, 0.9592, 0.3122], ["O", 0.0719, 0.6936, 0.0936], ["Hf", 0.4409, 0.8936, 0.9119], ["O", 0.2979, 0.9065, 0.566], ["O", 0.5427, 0.3085, 0.872], ["O", 0.9833, 0.033, 0.0932], ["Sn", 0.5153, 0.3549, 0.0438], ["Hf", 0.5248, 0.0899, 0.7083], ["Hf", 0.4445, 0.26, 0.5094], ["Hf", 0.0391, 0.8652, 0.4561], ["O", 0.4413, 0.0824, 0.5335], ["O", 0.664, 0.1052, 0.3211], ["O", 0.4688, 0.7507, 0.7904], ["Sn", 0.0312, 0.2637, 0.7295], ["O", 0.2258, 0.8029, 0.8014], ["Hf", 0.2044, 0.9413, 0.7175], ["Sn", 0.1148, 0.5125, 0.8188], ["O", 0.863, 0.2542, 0.1741], ["O", 0.8253, 0.8215, 0.7365], ["O", 0.7935, 0.6276, 0.9145], ["O", 0.3793, 0.6763, 0.5747], ["O", 0.1597, 0.7447, 0.4312], ["O", 0.3274, 0.3544, 0.9702], ["O", 0.231, 0.3829, 0.2435], ["O", 0.861, 0.7692, 0.0628], ["Sn", 0.4137, 0.6096, 0.8973], ["Hf", 0.7156, 0.2476, 0.8557], ["O", 0.6689, 0.529, 0.5244], ["O", 0.1768, 0.8611, 0.1526], ["O", 0.4718, 0.9557, 0.0892], ["O", 0.905, 0.0956, 0.3363], ["O", 0.1174, 0.0282, 0.4622], ["O", 0.7124, 0.8369, 0.4091], ["Hf", 0.775, 0.9699, 0.3241], ["Sn", 0.3688, 0.3431, 0.8013], ["O", 0.5006, 0.52, 0.014], ["O", 0.8952, 0.4856, 0.1474], ["O", 0.9683, 0.4252, 0.7547], ["O", 0.9275, 0.2131, 0.8892], ["O", 0.387, 0.2186, 0.6956], ["O", 0.6284, 0.8616, 0.9509], ["Sn", 0.9889, 0.0449, 0.9164], ["O", 0.2934, 0.2203, 0.4254], ["O", 0.5015, 0.401, 0.5913], ["Hf", 0.5214, 0.5659, 0.6289], ["O", 0.3747, 0.7441, 0.9994], ["Sn", 0.7853, 0.8037, 0.9089], ["O", 0.9525, 0.8812, 0.3011], ["O", 0.5214, 0.0527, 0.8878], ["O", 0.0447, 0.4832, 0.4029], ["O", 0.4311, 0.2344, 0.1381], ["O", 0.0481, 0.8839, 0.9498], ["Hf", 0.3026, 0.9768, 0.1478], ["Hf", 0.9175, 0.3458, 0.0322], ["Sn", 0.9395, 0.6141, 0.0229], ["Hf", 0.2576, 0.2824, 0.1216], ["O", 0.2791, 0.9461, 0.967], ["Hf", 0.3012, 0.0411, 0.4435], ["O", 0.6121, 0.5544, 0.7729], ["O", 0.3846, 0.5087, 0.7582], ["O", 0.8109, 0.6179, 0.3478], ["O", 0.0271, 0.4719, 0.9725], ["O", 0.7443, 0.3564, 0.7022], ["Hf", 0.4647, 0.8301, 0.6316], ["O", 0.6487, 0.3721, 0.1488], ["Sn", 0.6932, 0.261, 0.2704], ["O", 0.7995, 0.3465, 0.3916], ["O", 0.6043, 0.2063, 0.5871]]}, "run_times": ["r²SCAN and HSE06 on the channel's crystal in our DFT code (4 atoms): 11 s on 16 vCPUs (Intel Xeon).", "melt, quench and vibrations of the glass with PET-MAD, 6 runs (105 atoms): 2,348 to 2,529 s each on 4 vCPUs (AMD EPYC).", "r²SCAN relaxation of the glass in our DFT code, 6 runs (105 atoms): 312 to 804 s each on 16 vCPUs (AMD EPYC, Intel Xeon).", "levels of the glass in our DFT code, once with HSE06 and twice with dielectric-dependent PBE0, 6 runs (105 atoms): 402 to 939 s each on 16 vCPUs (AMD EPYC, Intel Xeon).", "melt and quench of the insulator on the channel with PET-MAD, 10 runs (282 atoms): 832 to 1,632 s each on 16 vCPUs (AMD EPYC, Intel Xeon).", "r²SCAN relaxation of the stack in our DFT code, 10 runs (372 atoms): 363 to 1,098 s each on 16 vCPUs (AMD EPYC, Intel Xeon)."]}